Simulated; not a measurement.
{"title": "F₂ breaking the Si–Si dimer bond of (*Ge)₂(*SiH)SiH, on Si(100)-(2×1), with one H on each dimer atom", "sort": "cleavage of a dimer bond", "process": "chemical etching, by neutral molecules or atoms in a vacuum, with no ions, light or solvent", "equation": "(*Ge)₂(*SiH)SiH + F₂(g) → (*Ge)₂SiHF + *SiHF", "notation": "A star marks an atom that is bound to the rest of the solid, a dot a dangling bond, and (g) one molecule or atom in the gas.", "surface": "Si(100)-(2×1), with one H on each dimer atom. Ge took the place of two of the Si atoms that bind the reacting atom to the solid.", "molecules": ["F₂, fluorine"], "series": [{"series": "A molecule breaks one of a surface atom's bonds (the proton's relay: none; the surface: Si(100)-(2×1), with one H on each dimer atom; the site: 1; the bond: to *SiH (a dimer bond); the atom's end groups: H; the atom's bonds to the solid: 3; the atom's replaced neighbours: 2 Ge)", "what_changes": "the etchant", "here": "F₂"}, {"series": "A molecule breaks one of a surface atom's bonds (the etchant: F₂; the proton's relay: none; the surface: Si(100)-(2×1), with one H on each dimer atom; the site: 1; the atom's end groups: H; the atom's bonds to the solid: 3; the atom's replaced neighbours: 2 Ge; the kind of bond: one to the solid)", "what_changes": "the bond", "here": "to *SiH (a dimer bond)"}, {"series": "A molecule breaks one of a surface atom's bonds (the etchant: F₂; the proton's relay: none; the surface: Si(100)-(2×1), with one H on each dimer atom; the site: 1; the atom's end groups: H; the atom's bonds to the solid: 3; the kind of bond: one to the solid)", "what_changes": "the atom's replaced neighbours, and where an atom has unlike bonds the one that breaks", "here": "2 Ge, bond to *SiH (a dimer bond)"}], "method": {"slab": "The slab was cut from the bulk crystal, with 7 atomic layers and an H-capped back. The lowest 2 layers and their H are held. For this record DFT relaxed all but the 32 held atoms of the slab's 80 (Ge₂Si₅₄H₂₄), in a periodic cell of 10.87 by 10.87 Å at 90° (1.18 nm²) that is 25 Å high.", "dft": "Plane-wave PAW DFT, with a cutoff of 570 eV (around which the plane waves fade out), a 2×2 mesh of k-points shifted from Γ by 0.5 and 0.5 of a step, Gaussian smearing of 0.01 eV and a dipole correction. Each gas is one molecule in a box, at the same cutoff. Structures were converged on r²SCAN+rVV10's own forces, to 0.03 eV/Å unless a doubt says otherwise, by our optimiser, in which a learned potential only chooses the next point. Each energy is then a single point with a search for lower electronic states, magnetic ones included. The values in HSE06-D3(BJ), rev-vdW-DF2, RPBE and ωB97M-V are such single points on r²SCAN+rVV10's structures, and not those methods' own minima or saddles. RPBE has no dispersion term, so can put a state that dispersion binds, as it does a large adsorbed molecule, far too high.", "search": "Paths were searched with the potential PET-MAD (PET-MAD-S 1.6, learned from r²SCAN without spin), with D3(BJ) added. From 1 choice of reacting atoms it relaxed 80 poses with the bonds half made, tried to climb from 16 of them to saddles, and drove the bonds from 26 other starts, and found 2 paths, repeats included. One of the lowest paths was then tried in DFT. A path, or another reaction altogether, may exist. Beside those counts, a second search from 40 new starts, with another learned potential, offered DFT no further path. Paths that begin after some other reaction were refused. Products with no other broken bond were also sought from every side of the bond. In a further try DFT led the etchant to the bond along 2 open lines, which PET-MAD had helped to choose. On a line, one of the etchant's atoms was held near points 0.2 Å apart while the rest relaxed roughly, and was then let go. Saddles were sought freely from the humps of any line that ended as asked. Of 2 starts, none gave the step's new bonds with no other change, and 2 took the etchant to another atom or bond.", "zero_point_terms": "They are harmonic, from the vibrations of 12 atoms at and around the reacting bonds, with all the others held.", "warnings": "The optimiser's points go through the program's interface for dynamics, which can warn of a trajectory's energy whenever the search jumps to an unrelated structure. A real change of electronic state at a given structure shows against its single point, and is then listed as a doubt."}, "known_errors": ["Where 17 saddles from the same search were set against experiments, mostly for small molecules on silicon and metals, r²SCAN+rVV10's energy from the gas was off by 0.38 eV on average (70% of their mean size), and too low in 16. Against seven measured activation energies of eliminations from silanes, halodisilanes and germanes in the gas, r²SCAN+rVV10 with zero-point terms was off by 0.18 eV on average (8%), and missed our mark on the changes between like reactions (0.28 eV off, or about 100% of their mean size). On those molecules ωB97M-V (7%) and CCSD(T) (5%) met our marks. The highest step of one atom's removal didn't predict the measured activation energies of eight whole etches of Si and SiO₂, and missed our mark. Three of those, all by halogens or their atoms, had a stage for which no path to a stable product was found, and the other five were off by 0.8 eV on average (about 80%).", "In a random 44 steps with a whole barrier, a harder search from another seed moved that by a mean 0.04 eV (3%), and lowered no highest saddle by over 0.05 eV, but in two it found only a barrier 0.3 or 0.5 eV (5 or 48%) higher. Of eight with a partial or stray path, it lowered one by 1.05 eV (75% of those barriers' mean). Of 11 with no barrier, it gave a saddle in one. ", "Energies are electronic ones, extrapolated to no smearing, with no zero-point, thermal or entropy terms and no spin–orbit coupling. They hold for this slab and coverage, and the slab's size wasn't varied for this case."], "doubts": ["In this step both of the molecule's halves form new bonds. A step in which one atom is taken and the rest escapes as a radical wasn't searched, and may be easier.", "This is the flat monohydride, whereas a wafer that was last cleaned in HF is rougher and richer in H."], "reacting_bonds": {"mechanism_searched": "The reacting Si atom gains F, and the Si atom from which it parts gains F.", "where_the_product's_search_began": "directly", "bonds_to_form": ["Si49–F81", "Si52–F82"], "bonds_to_break": ["F81–F82", "Si49–Si52"]}, "outcome": "No path for this step was found, so the barrier is unknown. The search ended thus: “A fragment took another site first.” The product is the lowest that a separate search with the potential found, relaxed by DFT. That was the first search's, and a lower one was then found.", "values": [{"quantity": "barrier", "definition": "No path was found.", "eV": null}, {"quantity": "reaction energy", "definition": "The energy of the surface after the step less that of the reactants apart. It's negative where the step releases energy.", "eV": {"r²SCAN+rVV10": -7.9, "HSE06-D3(BJ)": -7.73, "rev-vdW-DF2": -7.52, "RPBE": -6.96, "ωB97M-V": -8.01}, "agreement": "The slab's 4 methods with dispersion agree on the sign, and span 0.49 eV, or 6% of r²SCAN+rVV10's value. RPBE, without dispersion, has the same sign as r²SCAN+rVV10.", "zero_point_term_to_add_eV": {"r²SCAN+rVV10": 0.09}}, {"quantity": "reaction energy to the lowest product found", "definition": "The same equation's energy, to the lowest product of a separate search over sites and conformers, which a learned potential proposed and DFT relaxed. No path to that product was calculated. This case's series take this value. Its route or site: directly. In it Si49 is bonded to H73, F81, Ge48 and Ge41; Si52 is bonded to H76, F82, Si44 and Si43; F81 is bonded to Si49; F82 is bonded to Si52.", "eV": {"r²SCAN+rVV10": -7.97, "HSE06-D3(BJ)": -7.79, "rev-vdW-DF2": -7.59, "RPBE": -7.0, "ωB97M-V": -8.09}, "agreement": "The slab's 4 methods with dispersion agree on the sign, and span 0.50 eV, or 6% of r²SCAN+rVV10's value. RPBE, without dispersion, has the same sign as r²SCAN+rVV10."}], "states": {"about": "All of these are r²SCAN+rVV10's, unless a key names another method. An atom's number is its place in the cell, and a bonded neighbour is any atom within about 1.3 times the sum of the covalent radii, which at a saddle can be a mere contact. Energies count from the surface before the step, with any arriving gas far away. Stiff vibrations are the harmonic ones above 1300 cm⁻¹, of the atoms around the reacting bonds alone. Bader's charges are left out where their basins were doubtful, and on a slab with covalent bonds between like atoms, where their signs can mislead. Löwdin's are on another scale, and are too positive by the electrons that their orbitals miss, as their mean shows. A slab's gap and edges are those of the whole thin slab at its k-points, surface states and underside included, so they aren't the material's own. Those points omit Γ, so they can overstate even the slab's gap, and serve only to compare states. Where a molecule has no bound empty level, its LUMO is a state of its box. The dipole is the whole cell's, and is positive where its positive end is on top.", "in_order": [{"state": "the surface before the step", "is": "a minimum", "lengths_Å": {"Si49–Si52": 2.4}, "stiff_vibrations_per_cm": [2155, 2164], "bonded_neighbours_Å": {"Si49": "H73 1.49, Ge48 2.39, Ge41 2.39, Si52 2.40", "Si52": "H76 1.49, Si43 2.36, Si44 2.36, Si49 2.40"}, "loewdin_charges_e": {"Si49": 0.21, "Si52": 0.15, "mean of all atoms": 0.04}, "gap_eV": {"r²SCAN+rVV10": 1.68, "HSE06-D3(BJ)": 2.11}, "band_edges_from_the_vacuum_eV": {"r²SCAN+rVV10": {"highest_filled": -5.21, "lowest_empty": -3.53}, "HSE06-D3(BJ)": {"highest_filled": -5.45, "lowest_empty": -3.34}}, "dipole_e_Å": 0.04}, {"state": "the arriving gas", "is": "a molecule of F₂", "lengths_Å": {"F81–F82": 1.4}, "bonded_neighbours_Å": {"F81": "F82 1.40", "F82": "F81 1.40"}, "loewdin_charges_e": {"F81": 0.02, "F82": 0.02, "mean of all atoms": 0.02}, "homo_lumo_gap_eV": {"r²SCAN+rVV10": 4.73, "HSE06-D3(BJ)": 7.19}}, {"state": "the surface after the step", "is": "a minimum", "energy_eV": -7.9, "lengths_Å": {"Si49–F81": 1.6, "Si52–F82": 1.6, "F81–F82": 2.65, "Si49–Si52": 4.35}, "stiff_vibrations_per_cm": [2160, 2171], "bonded_neighbours_Å": {"Si49": "H73 1.49, F81 1.60, Ge48 2.38, Ge41 2.38", "Si52": "H76 1.49, F82 1.60, Si44 2.35, Si43 2.35", "F81": "Si49 1.60", "F82": "Si52 1.60"}, "loewdin_charges_e": {"Si49": 0.87, "Si52": 0.81, "F81": -0.47, "F82": -0.47, "mean of all atoms": 0.04}, "gap_eV": {"r²SCAN+rVV10": 1.69, "HSE06-D3(BJ)": 2.12}, "band_edges_from_the_vacuum_eV": {"r²SCAN+rVV10": {"highest_filled": -5.51, "lowest_empty": -3.83}, "HSE06-D3(BJ)": {"highest_filled": -5.78, "lowest_empty": -3.66}}, "dipole_e_Å": -0.17}]}, "structures": {"about": "Positions in Å of the reacting groups and the atoms that hold them, with the vacuum along +z. The minima and saddles are r²SCAN+rVV10's. The slab is periodic in its plane, so two bonded atoms may be printed a cell apart.", "the surface before the step": "Ge41 4.15 6.73 13.76; Si43 4.00 1.43 13.73; Si44 6.72 4.15 13.73; Ge48 1.42 4.01 13.76; Si49 3.25 4.91 15.00; Si52 4.95 3.21 14.96; H73 2.88 5.27 16.40; H76 5.34 2.81 16.34", "the surface after the step": "Ge41 4.13 6.77 13.77; Si43 4.03 1.38 13.73; Si44 6.77 4.13 13.73; Ge48 1.38 4.02 13.77; Si49 2.51 5.65 15.09; Si52 5.59 2.57 15.03; H73 1.48 6.67 15.44; H76 6.58 1.57 15.53; F81 3.05 5.10 16.50; F82 4.93 3.23 16.33"}, "run_times": ["r²SCAN+rVV10 relaxation, with the learned potential PET-MAD choosing the steps, 6 runs (80 to 82 atoms): 37 to 61 s each on 16 vCPUs (AMD EPYC, Intel Xeon).", "r²SCAN+rVV10 single point, with a search for lower electronic states, 8 runs (80 to 82 atoms): 56 to 261 s each on 16 vCPUs (AMD EPYC, Intel Xeon).", "search for the step's paths with the learned potential PET-MAD and D3(BJ), 2 runs (82 atoms): 320 to 3,850 s each on 16 vCPUs (AMD EPYC).", "starts for a second search with the learned potential PET-MAD and D3(BJ), 2 runs (82 atoms): 139 to 380 s each on 8 vCPUs (AMD EPYC, Intel Xeon).", "searches for saddles and their ends with a learned potential, and not DFT, 2 runs (82 atoms): 84 to 172 s each on one shared H100.", "r²SCAN+rVV10 relaxation of a molecule in the DFT code, with the learned potential PET-MAD choosing the steps (2 atoms): 16 s on 8 vCPUs (AMD EPYC).", "r²SCAN+rVV10 single point of a molecule in the DFT code, with a search for lower electronic states (2 atoms): 18 s on 8 vCPUs (AMD EPYC).", "r²SCAN+rVV10 search for saddles and their ends in the DFT code, with the learned potential PET-MAD choosing the steps, 2 runs (82 atoms): 284 to 2,346 s each on 16 vCPUs (AMD EPYC).", "search for the lowest product with the learned potential PET-MAD and D3(BJ) (82 atoms): 176 s on 16 vCPUs (AMD EPYC).", "rev-vdW-DF2 single point of a molecule in the DFT code, with a search for lower electronic states (2 atoms): 8 s on 8 vCPUs (AMD EPYC).", "RPBE single point of a molecule in the DFT code, with a search for lower electronic states (2 atoms): 5 s on 8 vCPUs (AMD EPYC).", "HSE06-D3(BJ) single point of a molecule in the DFT code, with a search for lower electronic states (2 atoms): 14 s on 8 vCPUs (AMD EPYC).", "ωB97M-V single point of a molecule in the DFT code, with a search for lower electronic states (2 atoms): 33 s on 8 vCPUs (AMD EPYC).", "rev-vdW-DF2 single point, with a search for lower electronic states, 4 runs (80 to 82 atoms): 37 to 74 s each on 16 vCPUs (AMD EPYC, Intel Xeon).", "RPBE single point, with a search for lower electronic states, 4 runs (80 to 82 atoms): 31 to 105 s each on 16 vCPUs (AMD EPYC, Intel Xeon).", "HSE06-D3(BJ) single point, with a search for lower electronic states, 3 runs (80 to 82 atoms): 13 to 15 s each on one H200.", "ωB97M-V single point, with a search for lower electronic states, 3 runs (80 to 82 atoms): 33 to 35 s each on one H200.", "r²SCAN+rVV10 force constants by finite differences in the DFT code, 3 runs (80 to 82 atoms): 732 to 1,093 s each on 16 vCPUs (AMD EPYC 9755, Intel Xeon 6975P-C).", "r²SCAN+rVV10 force constants by finite differences in the DFT code (2 atoms): 20 s on 8 vCPUs (AMD EPYC).", "search for open lines to the bond with the learned potential PET-MAD and D3(BJ) (82 atoms): 475 s on 16 vCPUs (Intel Xeon).", "r²SCAN+rVV10 search for a direct attack in the DFT code, with the learned potential PET-MAD choosing the steps, 2 runs (82 atoms): 244 to 282 s each on 16 vCPUs (Intel Xeon).", "search for an intact product with the learned potential PET-MAD and D3(BJ) (82 atoms): 452 s on 16 vCPUs (AMD EPYC).", "HSE06-D3(BJ) single point, with a search for lower electronic states (82 atoms): 333 s on 16 vCPUs (Intel Xeon).", "ωB97M-V single point, with a search for lower electronic states (82 atoms): 1,451 s on 16 vCPUs (Intel Xeon)."]}